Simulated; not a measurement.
{"property": "capture of carriers at a defect's level", "host": "Hf₀.₅Zr₀.₅O₂ in hafnia's polar orthorhombic form, with Hf and Zr in alternate (001) planes", "formula": "HfZrO4", "space_group": "Pc", "defect": "Al on a site of Hf next to C on a site of O", "symbol": "Al_Hf–C_O", "level": "(+1/0)", "lies_on": "site 2 of O's 4 kinds (2 Hf and 1 Zr at a mean 2.11 Å in the crystal)", "method": "Every value is calculated by DFT, and not measured, in our plane-wave PAW DFT code. Each is under its method's name: the screened hybrid HSE06; DD-r²SCAN, which is r²SCAN with a share of 1/ε∞ = 0.205 of unscreened exact exchange; the middle-range hybrid HISS; or plain r²SCAN, whose gap is too narrow. The cell has 144 sites, on r²SCAN's lattice, with one mean-value k-point and smooth cutoffs centred on 510 eV (HSE06 and HISS) and 540 eV (DD-r²SCAN and r²SCAN). Each charge's start came from a search of many sites, shapes and spins in r²SCAN and HSE06, on an earlier build. HSE06 relaxed those starts. To find two states that a downhill path joins, one charge's structure is then given the other charge and relaxed. Each method relaxed both states at those spins, and followed each along the line through the minima, with closed shells kept unpolarised. Lower electronic states were searched for at both minima's structures, and not at the other points. The points take a looser SCF tolerance than the default, which moved a test's energy by under 0.2 meV. Where the carrier leaves its orbital on the defect, the difference of the two curves is extended as a straight line. Levels have Kumagai and Oba's correction (Phys. Rev. B 89, 195205), and count from that method's own band edges. The ions beyond the cell are added, as a second vibration that a point charge displaces, to the relaxation energies, Huang–Rhys factors, light, barriers and cross-sections. Cross-sections follow Alkauskas, Yan and Van de Walle (Phys. Rev. B 90, 075202), on each method's anharmonic curves. All take HSE06's electron–phonon coupling with the bands within 26 meV of the edge, uncorrected for the cell's charge, and a point charge's Sommerfeld factor at HSE06's harmonic mean mass. That analysis is by our own code. There is no spin–orbit coupling, dispersion term, vibrational entropy or narrowing of the gap by vibrations.", "lab_check": {"result": "This kind missed most of the marks that were set before it was compared with measurements. Only its levels passed. The figures are HSE06's, mostly for Si, Ge and GaN, and no gate oxide or silicon nitride was checked.", "levels": "Passed in HSE06 and DD-r²SCAN, and missed in the other two. 55 of 57 were found, and missed by 0.13 eV on average (10% of the gap), and by up to 0.67. DD-r²SCAN's missed by 0.13, HISS's by 0.18 and r²SCAN's by 0.28. Differences within a host missed by 0.14 eV, which is 90% of their mean size, though those over 0.2 eV had the right sign in 93% of pairs. The only three in oxides (Ga₂O₃ and ZnO) were all about 0.4 eV too shallow (34 to 71% of their depth). HSE06's gaps of GaN and AlN are 8% too narrow, and the other hybrids' 5 to 16% too wide. Oxides' gaps may be further off.", "relaxation_energies": "Missed. 20 were too large by 0.17 eV on average (53% of the measured mean), as an offset and not a factor, and the other hybrids' were larger still. In GaN about 0.07 eV of that comes from how the measured ones are defined. Changes within a host were good to 28%, and those over 0.1 eV had the right sign in 96% of pairs. Ten phonon energies were 37% too low, largely as they leave out the ions beyond the cell.", "light": "Missed. All 16 energies were too low, by 0.45 eV on average (17%; DD-r²SCAN's missed by 12% and HISS's by 11%) and by up to 1.3 in ZnO, though changes over 0.2 eV within a host all had the right sign. Ten widths in GaN were within 11% on average, but their order was unreliable.", "cross_sections": "Missed badly. 30 of 44 got a value. The 16 that release under three times their relaxation energy were off by a median factor of 10, and by up to 10⁵. The other 14 were off by a median factor of about 6,000, and by up to 10¹⁰ or more, nearly all too low, as were all 7 at attractive centres.", "barriers": "Missed. The cross-sections' own had a value for only 11, which missed by 0.02 eV on average, or as much as their size. Of the 16 classical barriers on the curves, 8 were under 0.1 eV, and the rest were 0.12 to 2.3 eV. So a high barrier or a small cross-section here doesn't show that the real capture is slow."}, "known_error": "A random sample, of 69 levels of 25 defects, was repeated in HSE06 in a cell about twice as large, at one k-point. In gaps over 2 eV the levels moved by 0.3% of the gap on average, the relaxation energies by 1.5% of their mean and the barriers by 5% of theirs. In narrower gaps those were 1.3%, 7% and 27%, the last mostly in a few cases. Cross-sections typically moved under twofold, but at worst by over 10⁵ (in Ge). By the later, fuller set of those repeats, about one in nine distances between the minima, and one in seven Huang–Rhys factors, moved by 10% or more. Searching 26 crossings in all coordinates changed their barriers by about 20% of their mean, and lowered 5 by over 0.1 eV. In a small cell, VASP's HSE06 repeated 172 sums of the two relaxation energies to 0.3% of their mean in the wider gaps, and to 0.5% in the narrower. In one more it ended in another electronic state, and was 55% higher. A barrier that rests on an extended curve is rough. Searching 61 defects again, with three times the random moves, found a lower state at 7 of their 183 stable charges (4%).", "definitions": "Q is the mass-weighted distance along the straight line from the higher charge's minimum (x = 0) to the lower's (x = 1). A charge's relaxation energy is its energy at the other's structure above its own minimum. Its phonon energy is from the cell's curvature along Q about that minimum, and its Huang–Rhys factor counts the phonons in its relaxation. A barrier on the curves is the least classical energy at which the two states meet, with the carrier at its band's edge. Tunnelling or a crossing off the line can make a real activation energy far lower, and a repulsive centre's field adds to it. Marcus's is (released − λ)²/4λ, for the mean relaxation energy λ, where the two are within twofold. A capture is inverted if it releases more than the final charge's relaxation energy. Light's energies are vertical ones, between the level and that band's edge. They're given where they lie in the gap and both charges keep the carrier on the defect, and don't show that it glows. A width is at half height, for a Gaussian. It takes one vibration along the line for all those in the cell, and so is narrower than they would give wherever soft and stiff ones both take part. A cross-section is for direct capture by many phonons alone, into one final structure, and is the coefficient over √(3kT/m), with the density-of-states mass. It leaves out capture through excited or hydrogen-like states, other vibrations, Auger capture and light, so a real one can be far larger. The carrier is taken to be in its band, though many oxides trap holes by themselves. A host's atom between the sites, with an empty site beside it, has sometimes just swung aside by about 1 Å, with its bonds whole. A small v is a vacancy.", "notes_with_values_in_HSE06_unless_they_name_another_method": ["In this host HSE06 traps a hole with no defect, about 0.35 eV from its band's edge. So a defect binds one only by as much as its level is deeper than that.", "Some of these results are doubtful; see the notes after them."], "band_gap_eV": {"HSE06": 5.62, "DD-r²SCAN": 6.33, "HISS": 6.49, "r²SCAN": 4.47}, "level_above_valence_band_eV": {"HSE06": 3.23, "DD-r²SCAN": 3.48, "HISS": 3.79, "r²SCAN": 2.39}, "distance_between_the_minima_u½Å": {"HSE06": 3.92, "DD-r²SCAN": 3.91, "HISS": 3.79, "r²SCAN": 3.89}, "longest_move_of_an_atom_Å": {"HSE06": 0.41, "DD-r²SCAN": 0.41, "HISS": 0.39, "r²SCAN": 0.41}, "part_of_each_relaxation_energy_from_ions_beyond_the_cell_eV": 0.29, "states": [{"charge": 1, "net_spin_μB": 0, "structure_in_HSE06": "One C lies between the sites, with 1 O at 1.33 Å, 1 Al at 1.98 Å and 1 Zr at 2.38 Å. One Al lies 0.52 Å from a 7-fold site of Hf, with 4 O at 1.79 to 2.07 Å and 1 C at 1.98 Å. A 3-fold site of O is empty, 1.21 Å from the C and 2.50 Å from the Al. Those two atoms are 1.98 Å apart.", "relaxation_energy_eV": {"HSE06": 1.27, "DD-r²SCAN": 1.31, "HISS": 1.33, "r²SCAN": 1.23}, "phonon_energy_meV": {"HSE06": 29, "DD-r²SCAN": 30, "HISS": 30, "r²SCAN": 30}, "Huang_Rhys_factor": {"HSE06": 37.0, "DD-r²SCAN": 37.0, "HISS": 38.0, "r²SCAN": 35.0}}, {"charge": 0, "net_spin_μB": 1, "structure_in_HSE06": "One Al lies 0.66 Å from a 7-fold site of Hf, with 3 O at 1.77 to 1.85 Å and 1 C at 1.93 Å. A 3-fold site of O is empty, 1.04 Å from the C and 2.37 Å from the Al. Those two atoms are 1.93 Å apart.", "relaxation_energy_eV": {"HSE06": 1.26, "DD-r²SCAN": 1.31, "HISS": 1.37, "r²SCAN": 1.17}, "phonon_energy_meV": {"HSE06": 24, "DD-r²SCAN": 25, "HISS": 26, "r²SCAN": 23}, "Huang_Rhys_factor": {"HSE06": 44.0, "DD-r²SCAN": 45.0, "HISS": 46.0, "r²SCAN": 42.0}}], "electron_capture": {"reaction": "Al_Hf–C_O(+1) + e⁻ → Al_Hf–C_O(0)", "centre": "attractive", "energy_released_eV": {"HSE06": 2.39, "DD-r²SCAN": 2.85, "HISS": 2.71, "r²SCAN": 2.08}, "Marcus's_barrier_eV": {"HSE06": 0.25, "DD-r²SCAN": 0.45, "HISS": 0.34, "r²SCAN": 0.16}, "emitted_light_eV": {"HSE06": 1.12, "DD-r²SCAN": 1.54, "HISS": 1.33, "r²SCAN": 0.91}, "its_width_at_0_K_eV": {"HSE06": 0.49, "DD-r²SCAN": 0.5, "HISS": 0.51, "r²SCAN": 0.47}, "absorbed_light_that_frees_the_carrier_eV": {"HSE06": 3.66, "DD-r²SCAN": 4.16, "HISS": 4.04, "r²SCAN": 3.31}, "doubts_on_the_cross_section": "An attractive centre often captures much faster through its hydrogen-like states.", "direct_multiphonon_cross_section_at_300_K_cm²": {"HSE06": 4.1e-18, "DD-r²SCAN": 8e-21, "HISS": 4.7e-19, "r²SCAN": 4.4e-17}, "its_range_among_the_hybrids_in_decades": 2.7, "in_HSE06": {"coupling_eV_per_u½Å": 0.0076, "coupling_taken_at": "Al_Hf–C_O(0)", "Sommerfeld_factor_at_300_K": 9.2, "coefficient_at_300_K_cm³_per_s": 3.6e-11, "cross_section_cm²": {"150 K": 2.3e-18, "450 K": 9.7e-18}, "its_activation_energy_near_300_K_eV": 0.04}}, "hole_capture": {"reaction": "Al_Hf–C_O(0) + h⁺ → Al_Hf–C_O(+1)", "centre": "neutral", "energy_released_eV": {"HSE06": 3.23, "DD-r²SCAN": 3.48, "HISS": 3.79, "r²SCAN": 2.39}, "Marcus's_barrier_eV": {"HSE06": 0.76, "DD-r²SCAN": 0.9, "HISS": 1.1, "r²SCAN": 0.29}, "emitted_light_eV": {"HSE06": 1.96, "DD-r²SCAN": 2.17, "HISS": 2.45, "r²SCAN": 1.16}, "its_width_at_0_K_eV": {"HSE06": 0.48, "DD-r²SCAN": 0.48, "HISS": 0.5, "r²SCAN": 0.47}, "absorbed_light_that_frees_the_carrier_eV": {"HSE06": 4.49, "DD-r²SCAN": 4.79, "HISS": 5.16, "r²SCAN": 3.55}, "direct_multiphonon_cross_section_at_300_K_cm²": {"HSE06": "under 1e-24", "DD-r²SCAN": "under 1e-24", "HISS": "under 1e-24", "r²SCAN": 3.8e-21}, "in_HSE06": {"coupling_eV_per_u½Å": 0.0007, "coupling_taken_at": "Al_Hf–C_O(+1)", "Sommerfeld_factor_at_300_K": 1.0}}, "agreement_between_methods": {"the_level_lies": {"in the gap's upper half": "HSE06, DD-r²SCAN, HISS and r²SCAN"}, "the_lower_barrier_on_the_curves_is": {"the electron's": "HSE06, DD-r²SCAN, HISS and r²SCAN"}, "the_electron's_capture_is": {"inverted": "HSE06, DD-r²SCAN, HISS and r²SCAN"}, "the_hole's_capture_is": {"inverted": "HSE06, DD-r²SCAN, HISS and r²SCAN"}, "range_of_λ_among_the_hybrids_as_percent_of_its_mean": 7}, "atoms_in_HSE06": {"orbital_that_takes_the_carrier": "By Löwdin's projections at x = 0.5 and one k-point, which can make like atoms differ, it has 66% on C1 (mostly p) and 8% on O1 (mostly p), and 1% on the half of the atoms that is furthest from the defect.", "bonds_and_near_distances_that_change_most_Å_from_+1_to_0": ["O5–Al1 2.068 → 2.727", "O4–Al1 1.948 → 1.810", "O1–C1 1.325 → 1.462", "Zr2–O5 2.289 → 2.158", "O1–Zr1 2.907 → 2.783", "Hf2–O5 2.230 → 2.122"], "columns": "atom | place at x = 0, in Å from the defect's middle | move to x = 1, in Å | moments at x = 0 and 1, in μB | Bader charges likewise", "nearest_atoms": ["C1 | 0.41 0.36 -0.46 | -0.16 0.04 0.08 | 0.00 0.60 | -0.11 -0.77", "Al1 | 0.28 -1.19 0.78 | -0.12 0.28 0.27 | 0.00 0.05 | 2.54 2.50", "O1 | 1.74 0.41 -0.47 | -0.03 -0.01 -0.06 | 0.00 0.09 | -1.33 -1.27", "O2 | -1.12 -1.91 1.62 | -0.07 0.05 0.05 | 0.00 0.00 | -1.50 -1.51", "O4 | 0.73 0.09 2.17 | -0.02 0.01 0.28 | 0.00 0.01 | -1.44 -1.48", "Zr1 | -0.04 1.87 -2.24 | 0.02 -0.07 0.05 | 0.00 0.04 | 2.65 2.64", "Hf1 | -2.57 1.90 0.48 | 0.05 -0.01 -0.02 | 0.00 0.02 | 2.75 2.75", "O6 | -1.39 2.98 -0.85 | 0.00 0.05 0.00 | 0.00 0.01 | -1.40 -1.40", "O7 | 0.76 0.13 -2.92 | 0.05 0.04 -0.13 | 0.00 0.03 | -1.33 -1.35", "O8 | -1.50 -1.98 -0.94 | -0.03 -0.05 -0.02 | 0.00 0.01 | -1.35 -1.34", "O9 | -3.21 0.18 -0.34 | 0.01 -0.01 0.01 | 0.00 0.00 | -1.38 -1.39", "O10 | -1.85 0.81 2.12 | 0.00 0.01 0.03 | 0.00 0.01 | -1.37 -1.39", "Zr2 | 2.52 -0.91 -2.21 | -0.05 0.00 0.02 | 0.00 0.02 | 2.73 2.75", "Hf2 | 2.83 -3.20 0.38 | -0.02 0.04 -0.03 | 0.00 0.00 | 2.78 2.79"]}, "curves_in_HSE06": {"columns": "x | Q in u½Å | the cell's energy in eV above its own minimum, of Al_Hf–C_O(+1) | of Al_Hf–C_O(0). Brackets mark a point that the curve leaves out, as one charge's electrons are changing their state there or before it, and a dash one that wasn't obtained.", "points": ["-0.86 | -3.36 | 2.690 | –", "-0.70 | -2.74 | 1.477 | (3.658)", "-0.52 | -2.03 | 0.658 | 2.600", "-0.34 | -1.33 | 0.236 | 1.873", "0.00 | 0.00 | 0.000 | 0.975", "0.25 | 0.98 | 0.082 | 0.546", "0.50 | 1.96 | 0.288 | 0.247", "0.75 | 2.94 | 0.591 | 0.063", "1.00 | 3.92 | 0.984 | 0.000", "1.37 | 5.39 | 1.753 | 0.152", "1.74 | 6.82 | 2.735 | 0.610", "2.11 | 8.27 | 3.983 | 1.404", "2.50 | 9.81 | 5.577 | 2.600"]}, "host_crystal": {"primitive_cell_Å": ["0.0000 5.0511 0.0000", "-0.0077 0.0000 5.0781", "5.2654 0.0000 -0.0080"], "supercell_matrix": [[-2, 1, -1], [1, -2, -1], [-1, -2, 1]], "nearest_image_Å": 12.5, "means_over_directions_in_r²SCAN": {"optical_permittivity": 4.88, "static_permittivity": 23.6, "mean_longitudinal_optical_phonon_meV": 83}, "masses_of_one_band_and_valley_in_HSE06": {"electron": {"density_of_states": 1.8, "harmonic_mean": 1.8}, "hole": {"density_of_states": 2.5, "harmonic_mean": 1.7}}}, "notes_on_the_results": {"notes_with_values_in_HSE06_unless_they_name_another_method": ["This Al_Hf–C_O(+1) lies 0.21 eV above the lowest that was found at that charge, which lies on site 3 of O's 4 kinds (2 Hf and 2 Zr at a mean 2.19 Å in the crystal). The level between the two charges' lowest states, which needs a change of site, is at 3.44 eV from the valence band's edge.", "In Al_Hf–C_O(+1), C has left its site.", "Al_Hf–C_O(+1) is never the lowest charge (a negative U), by at least 0.01 eV: +3 and 0 are equal at 3.45 eV from the valence band's edge, though their lowest states and its own aren't all on one kind of site.", "At its own structure Al_Hf–C_O(+1) has a lower electronic state than the one whose values are given: by 0.02 eV in DD-r²SCAN (net spin 0 μB).", "At the other charge's structure Al_Hf–C_O(+1) has a lower electronic state than the one whose values are given: by 0.06 eV in DD-r²SCAN (net spin 0 μB).", "In Al_Hf–C_O(0), C has left its site."]}, "run_times": ["HSE06 relaxation and search for lower electronic states in our DFT code, 4 runs (144 atoms): 31 to 44 s each on one H100.", "HSE06 in our DFT code: both charges' relaxations, the points of both curves, and the searches for lower electronic states (144 atoms): 275 s on one H100.", "HSE06 relaxation of the perfect supercell, and band edges in the primitive cell, in our DFT code (144 atoms): 24 s on one H200.", "HSE06 electron–phonon couplings with the band edges in our DFT code (144 atoms): 167 s on one H100.", "DD-r²SCAN in our DFT code: both charges' relaxations, the points of both curves, and the searches for lower electronic states (144 atoms): 779 s on one H100.", "DD-r²SCAN relaxation of the perfect supercell, and band edges in the primitive cell, in our DFT code (144 atoms): 24 s on one H200.", "HISS in our DFT code: both charges' relaxations, the points of both curves, and the searches for lower electronic states (144 atoms): 375 s on one H100.", "HISS relaxation of the perfect supercell, and band edges in the primitive cell, in our DFT code (144 atoms): 34 s on one H200.", "r²SCAN in our DFT code: both charges' relaxations, the points of both curves, and the searches for lower electronic states (144 atoms): 1,491 s on 32 vCPUs (AMD EPYC 9755).", "r²SCAN relaxation of the perfect supercell, and band edges in the primitive cell, in our DFT code (144 atoms): 17 s on 32 vCPUs (AMD EPYC)."]}